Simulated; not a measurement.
{"formula": "C6H11NO3", "space_group": "P2_1", "property": "Bader charges", "method": {"name": "r²SCAN+rVV10, with Bader's analysis of the density", "program": "our DFT code", "known_error": "In our tests on over 100 crystals, our DFT code's and VASP's mean charges of an element differed by 0.01 e in the median, and by about 0.3 e at most, in perchlorates, where our DFT code's match a calculation with all the electrons."}, "notes": ["Sites are numbered by element in the order of the structure's list, and are given only where an element's atoms differ by 0.05 e or more.", "A Bader charge is not an oxidation state: in a salt it's usually smaller, and in an alloy it also counts how the atoms share the space.", "Our own script averages the atoms' charges, and gives any maximum of the density on a bond between two like atoms of a non-metal or metalloid to those atoms.", "The remaining notes are on the crystal's structure and ground state.", "In a crystal of molecules, the gap in r²SCAN+rVV10 was typically 35 to 45% narrower than by G₀W₀ in our tests."], "caution": "The crystal's structure or ground state is in some doubt; see the notes after the results.", "structure": {"cell": {"a": 6.528, "b": 5.703, "c": 8.787, "beta": 100.2}, "sites": [["C", "2a", 0.0588, 0, 0.3383], ["C", "2a", 0.0632, 0.8279, 0.8565], ["C", "2a", 0.1234, 0.6209, 0.7641], ["C", "2a", 0.2738, 0.9463, 0.9138], ["C", "2a", 0.3878, 0.5712, 0.5937], ["C", "2a", 0.4005, 0.8982, 0.7859], ["H", "2a", -0.0107, 0.7746, 0.953], ["H", "2a", 0.0403, 0.447, 0.2191], ["H", "2a", 0.1829, 0.8472, 0.5883], ["H", "2a", 0.2152, 0.4938, 0.8409], ["H", "2a", 0.2571, 0.1352, 0.9296], ["H", "2a", 0.2771, 0.4674, 0.514], ["H", "2a", 0.2854, 0.8464, 0.1277], ["H", "2a", 0.4336, 0.054, 0.723], ["H", "2a", 0.4873, 0.6708, 0.5303], ["H", "2a", 0.4836, 0.4616, 0.6793], ["H", "2a", 0.455, 0.3089, 0.1658], ["O", "2a", 0.1027, 0.0679, 0.4765], ["O", "2a", 0.1515, 0.8461, 0.2748], ["O", "2a", 0.3792, 0.841, 0.0514], ["N", "2a", 0.2689, 0.7363, 0.6738]], "relaxed_in": "r²SCAN+rVV10", "starting_structure": "a measured one from the Crystallography Open Database"}, "values": {"mean_charges_e": {"C": 0.52, "H": 0.16, "O": -1.25, "N": -1.1}, "charges_of_unlike_sites_e": {"C1": 1.78, "C2": -0.02, "C3": 0.26, "C4": 0.57, "C5": 0.26, "C6": 0.26, "H1": 0.04, "H2": 0.07, "H3": 0.53, "H4": 0.07, "H5": 0.02, "H6": 0.09, "H7": 0.63, "H8": 0.07, "H9": 0.06, "H10": 0.08, "H11": 0.07, "O1": -1.27, "O2": -1.29, "O3": -1.19}, "mean_basin_volumes_Å3": {"C": 7.3, "H": 5.3, "O": 16.6, "N": 8.4}}, "ground_state": {"method": "r²SCAN+rVV10", "program": "our DFT code", "energy_above_hull_meV_per_atom": 147, "magnetic_order": "none"}, "notes_on_the_results": {"notes": ["The remaining notes are on the crystal's structure and ground state.", "Learned potentials relaxed some other structures of this formula and put them higher, and DFT didn't calculate them, so one may still be lower."]}, "run_times": {"this_property": ["Our DFT code, r²SCAN+rVV10 single point with Bader charges (42 atoms, 120 k-points): 22 s on 16 vCPUs (AMD EPYC)."]}}